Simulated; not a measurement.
{"formula": "BaAgAuF6", "space_group": "C2", "property": "band gap under pressure", "method": {"name": "r²SCAN, from cells of slightly less and more volume with the shape and atoms relaxed, at 0 K", "program": "dft", "known_error": "In our tests of r²SCAN on nine mostly stiff crystals without moments, the gap's dE/d ln V was on average 1.0 eV from the measured one and its dE/dP 7 meV per GPa, though a soft crystal's error per GPa can be many times that."}, "notes": ["The slopes leave out spin–orbit coupling, which can change them.", "The remaining notes are on the crystal's structure and ground state.", "r²SCAN puts Cu's and Ag's filled d levels too high, so such a compound's gap is typically 1 to 2 eV too narrow, and can close."], "caution": "Some of these results are doubtful; see the notes after them.", "values": {"gap_slope_with_pressure_meV_per_GPa": -65.3, "gap_slope_with_log_volume_eV": 2.27, "least_direct_gap_slope_with_log_volume_eV": 1.87, "hydrostatic_bulk_modulus_GPa": 34.8}, "structure": {"cell": {"a": 8.049, "b": 5.783, "c": 7.74, "beta": 120.33}, "sites": [["Ag", "2a", 0, 0, 0], ["Ba", "2b", 0, 0.7014, 0.5], ["Au", "2a", 0, 0.5026, 0], ["F", "4c", 0.134, 0.9891, 0.3207], ["F", "4c", 0.1599, 0.5063, 0.8777], ["F", "4c", 0.2217, 0.5043, 0.2668]], "relaxed_in": "r²SCAN", "starting_structure": "a calculated one from the Alexandria database"}, "ground_state": {"method": "r²SCAN", "program": "dft", "energy_above_hull_meV_per_atom": 73, "band_gap_eV": 0.7, "band_gap_with_spin_orbit_eV": 0.74, "magnetic_order": "none"}, "notes_on_the_results": {"notes": ["With 2% less and more volume (steps of 0.02 in ln V), and the shape and atoms relaxed, the pressure changes by +0.74 and −0.65 GPa, which is a bulk modulus of 34.8 GPa. Each 1% of volume changes a by 0.24%, b by 0.60% and c by 0.23%, and the angles too.", "The r²SCAN gap changes by −46 meV when squeezed and by +44 meV when stretched, so dE/d ln V is 2.27 eV and dE/dP is −65.3 meV per GPa.", "The least direct gap changes by −38 meV when squeezed and by +37 meV when stretched, so its dE/d ln V is 1.87 eV and its dE/dP is −53.9 meV per GPa.", "Its elastic constants didn't settle whether the structure is mechanically stable, and these results are for it with its symmetry kept.", "The remaining notes are on the crystal's structure and ground state.", "The crystal's relaxation began in space group P1 with 9 atoms in the primitive cell, and ended within 0.03 Å of the higher symmetry of space group C2."]}, "run_times": {"this_property": ["r²SCAN relaxation in a fixed cell, 11 runs (9 atoms, 280 k-points): from 15 s (1 step) to 38 s (5 steps) on 16 vCPUs (AMD EPYC), summing to 4.8 min.", "r²SCAN single point with band energies, 3 runs (9 atoms, 196 k-points): from 14 s to 19 s (both of those: bands at 93 k-points) on 16 vCPUs (AMD EPYC), summing to 48 s.", "Together these used 90 vCPU-minutes."]}}